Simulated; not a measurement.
{"formula": "Cs2AgYbCl6", "space_group": "Fm-3m", "property": "relaxed structure and formation energy", "method": {"name": "r²SCAN+rVV10", "program": "dft", "known_error": "On compounds with a large volume per atom in our tests, it missed measured formation enthalpies by 0.06 eV per atom and volumes by 1.7% on average. Its competing phases and elements may have used any of our builds. Put on one zero, their energies agreed within 0.13 meV per atom in nine of ten, but about one magnetic run in fifty ended in another state."}, "notes": ["A learned potential took the relaxation's first steps, and DFT finished it. No distortion of lower symmetry was looked for, except any that an order of spins or orbitals brings, so the crystal may be unstable against one.", "The values with spin–orbit coupling rest on a further run, with no atom moved and the spins started along c. All the others leave it out.", "The hull is built from a list of measured and predicted phases of these elements, in the same method. Most of those were relaxed by a learned potential and then loosely by DFT, which in a few left the potential's cell as it was.", "In our tests the cohesive energies of 22 transition metals missed by 0.4 eV per atom on average, and a compound carries its elements' errors in proportion.", "The formation energy is relative to bcc Cs, fcc Ag, fcc Yb and Cl₂ molecules.", "Our list of phases has no other structure of this formula, so none was compared.", "r²SCAN binds trivalent Yb too weakly, by about 0.6 eV for each Yb atom beyond its usual error, and divalent YbCl₂ by 0.4, in our tests against measurement. It also puts Yb's filled 4f levels too high, which narrows the gap of a compound of divalent Yb or closes it.", "Its gap is called direct or indirect in the zone of the magnetic cell, which is twice as large as the crystal's primitive cell and folds its bands.", "Beside the open 4f shell of trivalent Ce, Eu or Yb, the gap in r²SCAN+rVV10 usually opens at the 4f levels, and was 4 to 8 times too narrow in our tests on five oxides.", "r²SCAN+rVV10 can choose the wrong magnetic order, or give one to a crystal that really has none."], "caution": "Some of these results are doubtful; see the notes after them.", "structure": {"cell": {"a": 10.536}, "sites": [["Cs", "8c", 0.25, 0.25, 0.25], ["Ag", "4a", 0, 0, 0], ["Yb", "4b", 0.5, 0.5, 0.5], ["Cl", "24e", 0.2541, 0, 0]], "relaxed_in": "r²SCAN+rVV10", "before_relaxation": {"source": "a guess, made by putting other elements into another crystal's structure, and relaxing or resizing it with learned potentials", "space_group": "Fm-3m", "cell": {"a": 10.607}, "sites": [["Cs", "8c", 0.25, 0.25, 0.25], ["Ag", "4a", 0, 0, 0], ["Yb", "4b", 0.5, 0.5, 0.5], ["Cl", "24e", 0.2543, 0, 0]]}}, "values": {"formation_energy_eV_per_atom": -2.135, "energy_above_hull_meV_per_atom": 0, "cohesive_energy_eV_per_atom": 3.62, "band_gap_eV": 0.15, "gap_is_direct": false, "least_direct_gap_eV": 0.16, "density_g_per_cm3": 4.31, "volume_Å3_per_atom": 29.24, "magnetic_order": "antiferromagnetic", "kind_of_order_is_decided_in_this_method": true, "net_moment_μB_per_formula_unit": 0.0, "formation_energy_with_spin_orbit_eV_per_atom": -2.144, "band_gap_with_spin_orbit_eV": 0.15, "dimensions_of_bonding": 3, "is_polar": false, "nearest_neighbours_Å": {"Yb–Cl": 2.59, "Ag–Cl": 2.68, "Cs–Cl": 3.73}, "neighbours": {"Cs": "12 Cl at 3.73 Å [CsCl₁₂ cuboctahedron]", "Ag": "6 Cl at 2.68 Å [AgCl₆ octahedron]", "Yb": "6 Cl at 2.59 Å [YbCl₆ octahedron]", "Cl": "1 Yb at 2.59 Å, 1 Ag at 2.68 Å and 4 Cs at 3.73 Å"}, "lowest_mixture_of_other_formulas": [{"formula": "Cs2YbCl5", "space_group": "Pnma", "share_of_atoms": 0.8, "formation_energy_eV_per_atom": -2.465, "structure_is_by_analogy": true}, {"formula": "AgCl", "space_group": "Fm-3m", "share_of_atoms": 0.2, "formation_energy_eV_per_atom": -0.673, "structure_is_from": "the Materials Project"}], "energy_above_that_mixture_meV_per_atom": -28}, "notes_on_the_results": {"notes": ["Through its 6 Cl, Ag shares corners with 6 Yb. Through its 6 Cl, Yb shares corners with 6 Ag. That count leaves out Cs.", "The relaxed crystal is itself among the listed phases, one built by analogy with a form of Cs₂AgLuCl₆.", "The starting structure's symmetry leaves electrons in a partly filled degenerate level, so strains that split it were tried too, and led to this state.", "Spin–orbit coupling, which the search of orders leaves out, splits an f shell's levels by itself, so the real crystal may gain nothing by distorting.", "A distortion to a lower symmetry strains the crystal by up to 0.4% and shifts atoms by up to 0.02 Å, which is averaged out in the structure that is given.", "Spin–orbit coupling changes the gap by at most a third, and on average narrows the direct gaps by under a third of the least one, so the bands are taken not to be inverted by it."]}, "run_times": {"relaxation_and_ground_state": ["The learned potential PET-MAD, first guess at the structure, which DFT may not use (10 atoms): 9 s on 4 vCPUs (AMD EPYC).", "r²SCAN+rVV10 single point, 6 runs (spin-polarised): from 40 s (10 atoms, 3×3×3 k-mesh) to 92 s (20 atoms, 32 k-points, light settings) on 4 vCPUs (Intel Xeon), summing to 5.8 min.", "r²SCAN+rVV10 single point, 3 runs (spin-polarised): from 19 s (10 atoms, 7×7×7 k-mesh) to 64 s (20 atoms, 32 k-points, light settings) on 16 vCPUs, summing to 1.9 min.", "r²SCAN+rVV10 relaxation, 2 runs (spin-polarised): 78 s (10 atoms, 5×5×5 k-mesh, 6 steps) and 4.4 min (20 atoms, 64 k-points, 7 steps) on 16 vCPUs (Intel Xeon).", "r²SCAN+rVV10 single point, 3 runs (10 atoms, 4×4×4 k-mesh, light settings): from 10 s to 27 s (spin-polarised) on 4 vCPUs (Intel Xeon), summing to 56 s.", "r²SCAN+rVV10 single point, 4 runs (20 atoms, spin-polarised): from 8 s to 13 s (both of those: 32 k-points, light settings) on 16 vCPUs (AMD EPYC), summing to 44 s.", "r²SCAN+rVV10 relaxation, 2 runs (10 atoms, spin-polarised): 19 s (7×7×7 k-mesh, 2 steps) and 22 s (5×5×5 k-mesh, 5 steps) on 16 vCPUs.", "r²SCAN+rVV10 single point with band energies, 5 runs (20 atoms, spin-polarised): from 16 s (25 k-points, bands at 9 k-points) to 32 s (64 k-points, bands at 11 k-points) on 16 vCPUs, summing to 2.1 min.", "r²SCAN+rVV10+SOC single point with band energies, 2 runs (20 atoms, 25 k-points): 67 s (with a search for the band edges over many further k-points) and 84 s (bands at 9 k-points) on 16 vCPUs.", "Together these used 4.1 vCPU-hours."]}}